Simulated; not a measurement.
{"formula": "NaNpN2", "space_group": "C2/m", "property": "magnetic ground state among collinear orders", "method": {"name": "r²SCAN", "program": "dft", "known_error": "On compounds of Ce, Yb and the actinides in our tests, it told rightly whether a magnet has a net moment or is an antiferromagnet in 29 of 41, and gave moments to 30 of 43 that have no magnetic order."}, "notes": ["The moments are spins alone, and a site's is that within a sphere whose radius is about 0.4 of its atom's shortest bond.", "The values with spin–orbit coupling rest on a further run, with no atom moved and the spins started along c. All the others leave it out. A small change in an actinide's spin doesn't show that the coupling matters little.", "A partly filled 5f shell has several states in r²SCAN, and a calculation can end in one that is up to 0.1 eV per atom above the lowest, with another gap and another ranking of the magnetic orders. An order of the 5f electrons can distort a crystal far more here than it really does: in our tests it strained a cubic one by 3.5%.", "The moments on neptunium are the spins alone, without the orbital moment, which opposes the spin and is usually as large or larger. The real moments on neptunium, and their order, may be quite different, or they may vanish.", "r²SCAN puts the filled 5f levels of neptunium too high and the empty ones too low, so the real gap may be much wider than r²SCAN's.", "With spin–orbit coupling a gap in r²SCAN is usually too narrow, so it needn't be nearer the real one than the gap without."], "caution": "Some of these results are doubtful; see the notes after them.", "values": {"magnetic_order": "antiferromagnetic", "kind_of_order_is_decided_in_this_method": false, "net_moment_μB_per_formula_unit": 0.0, "site_moments_μB": {"Np": [1.69, -1.69], "N": [0.07, -0.07]}, "with_spin_orbit": {"sizes_of_spin_moments_μB": {"Np": 1.56}}, "without_it_on_the_same_k_points": {"sizes_of_spin_moments_μB": {"Np": 1.69}}, "list_of_orders_from_another_structure_or_filling": [{"order": "parallel spins", "energy_meV_per_magnetic_atom": 0}, {"order": "spins opposed in none of the Np–Np pairs at 3.49 Å and all at 5.95 Å", "energy_meV_per_magnetic_atom": 0.8}, {"order": "spins opposed in 1/3 of the Np–Np pairs at 3.49 Å and 5/6 at 5.95 Å", "energy_meV_per_magnetic_atom": 90}, {"order": "spins opposed in 1/3 of the Np–Np pairs at 3.49 Å and 1/6 at 5.95 Å", "energy_meV_per_magnetic_atom": 91}, {"order": "the ground state's order (spins opposed in 2/3 of the Np–Np pairs at 3.49 Å and 2/3 at 5.95 Å)", "energy_meV_per_magnetic_atom": 162}]}, "structure": {"cell": {"a": 5.851, "b": 3.674, "c": 5.79, "beta": 103.44}, "sites": [["Na", "2a", 0, 0, 0], ["Np", "2d", 0, 0.5, 0.5], ["N", "4i", 0.2615, 0, 0.693]], "relaxed_in": "r²SCAN", "starting_structure": "a calculated one, made by putting other elements into a structure from the Materials Project or the Crystallography Open Database and relaxing it with the learned potential PET-OMat"}, "ground_state": {"method": "r²SCAN", "program": "dft", "energy_above_hull_meV_per_atom": 0}, "notes_on_the_results": {"notes": ["By their coarse meshes of k-points, the list's energies can be several meV off.", "The runs in the list of orders had another structure, spin state or filling of the orbitals than the ground state, so their energies don't measure the coupling of its spins.", "The crystal's relaxation began in space group R-3m with 4 atoms in the primitive cell, and didn't keep that symmetry.", "The magnetic order is undecided, since the lowest states are too close to rank with confidence. One of them has a net moment of 2.0 μB per formula unit, and the values are for another. Spins are opposed in all of the Np–Np pairs at 3.45 Å and in none at 3.67 Å. The spins form alternating (100) layers, 2.8 Å apart.", "This is the lowest state found from nine collinear starts. The list's distances and energies, per Np, are from rougher runs with fewer k-points, on the structure to which parallel spins first relaxed. With the two compared states relaxed and with the full k-points, this state lies 0.3 meV per Np below parallel spins. The gap depends on the order: in r²SCAN and on the same k-points, another state, with a net moment of 2.0 μB per formula unit, has a gap that is 0.44 eV narrower. The list leaves out further states, from +101 up. In the list, the states at 0, +0.8, +90 and +91 are metals.", "This order ends lower than in the list, after a relaxation that strains the crystal by up to 7.1% and shifts atoms by up to 0.19 Å.", "Parallel spins gain 119 meV per Np by a distortion that changes the crystal's symmetry, to which an opposed order led, and the comparison allows for that. Much of that gain may come from another filling of the f orbitals, and not from the atoms' moves."]}}